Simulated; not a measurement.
{"material": "amorphous SiO₂/largely crystalline HfO₂ with an oxide layer of 50% P and 50% Yb, at 3.6×10¹⁴ cations/cm²", "family": "thinner and thicker dipole layers between amorphous silica and largely crystalline hafnia", "design": {"dopant": "P", "codopant": "Yb", "share": 50, "cations": 4}, "added_cations_1e14_per_cm2": {"P": 1.81, "Yb": 1.81}, "method": "Learned potentials made this structure. NEP89 quenched the two films, and PET-MAD relaxed them, and then, with every mass set to 25 u, melted the middle of the stack at 5000 K, held it at 3200 K for 4.5 ps, cooled it to 1400 K in 9 ps and then to 100 K, and relaxed it. r²SCAN in VASP at 420 eV (PAW, Γ point, dipole correction) then relaxed it for up to 12 steps, towards 0.12 eV/Å. Atoms tagged 0 stayed where the potentials put them, and those tagged 2 moved as one body. A threshold shift is the vacuum step of a blank, which is the same stack with a layer of HfO₂, less this stack's. The learned potential is poor for open 4f shells, so it melted Lu in place of Yb, and only the DFT relaxation tells the two apart. There Yb is trivalent, with its 4f electrons held in the core, so their levels are left out of the gap. In trials with P alone, at eight cations a cell, no chain of bonds joined the silica to the hafnia in 3 of 16 cells. The shift of such a cell is that of two separate faces with the oxide between them, and not of a bonded gate stack. Our DFT code has no PAW file of Eu, Gd or Yb with 4f in the core, so VASP calculated these cells. The undoped ones are our DFT code's. The blank's layer has as many cations as this one. What HSE06 adds to the blank is taken from a blank with eight. No cell was tested for whether bonds still join the silica to the hafnia.", "check_against_measurements": "At this dose the method failed its check. With La, Al and Y, mean shifts from the blank were 0.165 V off, where predicting no shift gives 0.166, though the three came out in the measured order. From the stack with no layer, which wasn't the check's zero, they were 0.05 V off. The measured values were interpolated or scaled from other doses, and the other elements and quantities are unchecked at this one. No measured shift was compared for P. No measured shift was compared for Yb.", "limits": "There is no silicon channel, gate metal or fixed charge, and the layer was put at the interface by hand. The potentials have no explicit long-range electrostatics. PET-MAD's energies favour large dipoles more than r²SCAN's do, so it probably exaggerates differences between layers. The slab's free faces can set its gap. The melt's height is fixed by an assumed volume for each oxide, which the added thickness mostly repeats.", "note": "This is one small glass. Its step scatters from glass to glass by 0.6 to 1.2 V, depending on the layer, so only the mean of many is a prediction. A state's shares are of its weight inside VASP's PAW spheres, and another division would give other shares.", "zero_of_the_shifts": "The blank only adds HfO₂ to HfO₂, which should shift nothing, yet its vacuum step lies 0.21 ± 0.05 V from that of the stack with no layer, for an unknown cause. So the zero of these shifts is unsure by about that much, and those from the blank were mostly more negative than the measured ones. This layer's mean shift is negative from the blank and positive from the stack with no layer, so the calculation doesn't show which way it moves a threshold.", "threshold_shift_of_all_cells_V": {"mean": -0.205, "standard_error": 0.078, "cells": 126, "mean_from_the_stack_with_no_layer": 0.014}, "r2SCAN": {"vacuum_step_hafnia_less_silica_eV": -2.075, "slab_gap_eV": 3.836, "highest_filled_state_shares": {"O": 0.93, "Si": 0.0, "Hf": 0.01, "Yb": 0.06, "P": 0.0}, "lowest_empty_state_shares": {"O": 0.23, "Si": 0.0, "Hf": 0.77, "Yb": 0.0, "P": 0.0}, "threshold_shift_V": 0.956, "largest_force_left_eV_per_angstrom": 0.322, "dopants": {"P": {"effective_coordination_number": 3.96, "oxygen_bond_angstrom": 1.527, "share_of_its_oxygens_on_Si": 0.12, "share_of_its_oxygens_on_Hf": 0.75}, "Yb": {"effective_coordination_number": 3.83, "oxygen_bond_angstrom": 2.118, "share_of_its_oxygens_on_Si": 0.29, "share_of_its_oxygens_on_Hf": 0.57}}, "Si_O_Si_bridges": 42, "oxygens_on_one_Si": 12, "O_O_bonds": 0}, "HSE06_on_that_structure": {"slab_gap_eV": 5.017}, "structure_from_the_learned_potentials": {"cell_angstrom": [10.5, 10.5, 28.0], "elements": "O O O O Si O O Si O O O Si O O Si O O Si O O O O O O O O O O Si O Si O Si O O Si O Si O O O O Si O Si O O Si O O Si Si Si O O Si O O O O O Si Si O Si Si O Si Si Si O O O O O O O O O O O Hf Hf O Hf Hf O O O O O O O O O O O O O Hf O Hf O Hf O O O Hf O O O O Hf O O O O O Hf O Hf O Hf Hf Hf Hf Hf Hf Hf Hf O O O Hf Hf O O Hf O O O Hf O Hf O O O O O O O O Yb P P Yb", "tags": "101111010100111100110011010010011000100010010101010101110000000101001001112111112221212111222121222222121211122211112212112111112122122222221112111111111111", "positions_angstrom": [[1.878, 4.02, 9.999], [8.316, 8.392, 5.381], [5.894, 5.221, 12.276], [10.426, 8.031, 10.996], [0.555, 3.199, 10.476], [8.693, 4.577, 12.649], [6.318, 6.711, 5.202], [3.479, 3.644, 10.044], [1.421, 1.264, 5.456], [6.14, 0.986, 10.483], [6.534, 1.057, 5.881], [5.37, 5.598, 5.894], [3.969, 10.028, 10.097], [4.252, 4.861, 9.327], [1.067, 9.156, 11.126], [0.227, 3.052, 12.055], [9.181, 1.003, 5.522], [1.27, 0.757, 8.753], [0.84, 9.903, 12.535], [8.236, 2.026, 11.958], [0.269, 9.429, 5.657], [5.67, 9.144, 5.689], [7.227, 5.038, 15.266], [3.628, 7.459, 9.165], [2.613, 5.385, 7.497], [8.094, 7.408, 12.085], [7.86, 4.992, 8.058], [8.038, 2.604, 7.239], [4.918, 4.01, 12.641], [3.978, 0.631, 5.657], [2.709, 4.539, 6.113], [9.022, 6.209, 9.915], [3.827, 8.43, 10.48], [3.137, 3.019, 6.41], [5.168, 0.045, 7.954], [8.206, 8.943, 8.281], [0.966, 1.772, 9.918], [0.126, 0.5, 6.04], [1.202, 4.577, 5.521], [2.591, 0.856, 7.826], [8.997, 6.949, 15.198], [9.595, 8.329, 7.703], [6.825, 8.054, 5.964], [3.721, 3.726, 11.62], [2.78, 1.459, 6.325], [4.062, 2.19, 9.502], [8.992, 4.563, 5.719], [8.919, 7.596, 10.732], [10.44, 6.802, 5.728], [5.761, 2.624, 12.615], [10.389, 5.257, 6.201], [10.232, 6.062, 15.763], [3.793, 6.082, 8.338], [9.679, 4.731, 16.61], [9.667, 3.688, 9.798], [6.704, 1.53, 11.915], [3.939, 5.173, 5.225], [8.042, 10.459, 7.716], [7.034, 8.044, 7.592], [0.086, 0.824, 7.652], [4.993, 6.322, 7.295], [9.786, 8.22, 6.087], [7.77, 4.099, 6.709], [8.174, 8.78, 9.867], [9.235, 4.966, 8.928], [4.838, 0.719, 9.454], [6.305, 4.276, 6.05], [5.329, 0.082, 6.331], [9.251, 3.075, 12.774], [7.97, 1.132, 6.604], [10.423, 5.112, 7.836], [2.454, 8.324, 11.333], [6.889, 6.191, 18.012], [9.633, 3.567, 19.182], [5.741, 6.982, 22.744], [1.693, 4.148, 18.405], [4.591, 3.933, 19.026], [1.341, 0.803, 15.181], [7.701, 8.674, 17.486], [0.499, 6.744, 17.028], [8.504, 1.73, 20.981], [1.784, 8.727, 22.37], [4.37, 10.478, 21.27], [2.164, 3.044, 15.731], [9.617, 3.48, 21.27], [0.121, 5.327, 18.613], [5.782, 5.225, 20.788], [9.682, 7.048, 19.208], [6.321, 7.376, 14.318], [7.182, 3.27, 17.668], [8.183, 6.976, 22.796], [2.931, 10.478, 22.794], [3.255, 5.228, 20.982], [6.583, 0.273, 13.078], [0.49, 6.98, 22.742], [0.913, 5.752, 14.692], [5.741, 3.478, 22.745], [0.533, 8.726, 20.785], [2.932, 3.478, 22.798], [1.783, 5.228, 22.37], [8.182, 10.477, 22.794], [7.036, 8.727, 22.371], [5.32, 7.935, 16.764], [1.784, 1.726, 22.37], [2.413, 9.097, 17.654], [0.532, 5.228, 20.784], [9.916, 10.399, 18.938], [0.77, 8.351, 18.426], [4.578, 6.911, 19.22], [3.254, 1.729, 20.981], [8.506, 8.727, 20.981], [8.503, 5.229, 20.98], [7.097, 6.972, 16.115], [8.128, 10.289, 15.052], [3.508, 5.647, 16.62], [4.153, 4.381, 14.01], [8.182, 3.479, 22.797], [5.782, 1.72, 20.788], [3.227, 5.429, 18.542], [0.531, 1.719, 20.786], [6.476, 4.518, 18.894], [0.006, 9.191, 16.479], [7.034, 1.726, 22.372], [5.998, 8.285, 18.673], [4.031, 9.552, 16.666], [2.651, 4.82, 15.134], [0.035, 1.849, 18.622], [8.187, 3.331, 15.928], [4.369, 3.479, 21.274], [8.939, 10.148, 16.941], [2.932, 6.977, 22.795], [5.782, 8.726, 20.787], [3.25, 8.886, 14.737], [9.62, 10.479, 21.269], [7.034, 5.228, 22.372], [3.254, 8.728, 20.98], [0.491, 3.48, 22.74], [4.369, 6.98, 21.271], [5.742, 10.479, 22.743], [0.49, 10.478, 22.742], [9.272, 1.68, 17.062], [7.434, 5.95, 13.206], [6.804, 1.905, 15.132], [9.62, 6.978, 21.268], [4.984, 8.11, 11.529], [1.192, 9.883, 9.648], [4.986, 9.92, 18.473], [9.302, 2.747, 14.342], [1.639, 1.492, 17.588], [1.792, 6.743, 19.09], [3.623, 1.038, 16.218], [5.641, 10.147, 15.181], [5.006, 8.739, 13.486], [2.207, 1.574, 16.154], [6.809, 0.475, 14.666], [1.207, 9.374, 14.495]]}, "structure_after_r2SCAN": {"cell_angstrom": [10.5, 10.5, 28.0], "elements": "O O O O Si O O Si O O O Si O O Si O O Si O O O O O O O O O O Si O Si O Si O O Si O Si O O O O Si O Si O O Si O O Si Si Si O O Si O O O O O Si Si O Si Si O Si Si Si O O O O O O O O O O O Hf Hf O Hf Hf O O O O O O O O O O O O O Hf O Hf O Hf O O O Hf O O O O Hf O O O O O Hf O Hf O Hf Hf Hf Hf Hf Hf Hf Hf O O O Hf Hf O O Hf O O O Hf O Hf O O O O O O O O Yb P P Yb", "tags": "101111010100111100110011010010011000100010010101010101110000000101001001112111112221212111222121222222121211122211112212112111112122122222221112111111111111", "positions_angstrom": [[1.934, 4.022, 9.978], [8.316, 8.392, 5.381], [6.02, 5.164, 12.151], [10.512, 7.972, 10.906], [0.611, 3.214, 10.455], [8.782, 4.495, 12.61], [6.318, 6.711, 5.202], [3.531, 3.638, 10.021], [1.421, 1.264, 5.456], [6.218, 0.962, 10.405], [6.534, 1.057, 5.881], [5.37, 5.598, 5.894], [4.011, 10.038, 10.114], [4.288, 4.87, 9.319], [1.106, 9.134, 11.093], [0.342, 3.035, 12.04], [9.181, 1.003, 5.522], [1.27, 0.757, 8.753], [0.803, 9.875, 12.488], [8.355, 1.966, 11.846], [0.269, 9.429, 5.657], [5.67, 9.144, 5.689], [7.329, 4.944, 15.145], [3.577, 7.466, 9.142], [2.613, 5.385, 7.497], [8.212, 7.403, 12.099], [7.86, 4.992, 8.058], [8.038, 2.604, 7.239], [5.043, 3.966, 12.559], [3.978, 0.631, 5.657], [2.709, 4.539, 6.113], [9.004, 6.21, 9.903], [3.86, 8.43, 10.442], [3.137, 3.019, 6.41], [5.168, 0.045, 7.954], [8.206, 8.943, 8.281], [0.985, 1.778, 9.904], [0.126, 0.5, 6.04], [1.202, 4.577, 5.521], [2.591, 0.856, 7.826], [9.069, 6.84, 15.031], [9.595, 8.329, 7.703], [6.825, 8.054, 5.964], [3.79, 3.696, 11.6], [2.78, 1.459, 6.325], [4.109, 2.189, 9.477], [8.992, 4.563, 5.719], [8.974, 7.599, 10.71], [10.44, 6.802, 5.728], [5.877, 2.576, 12.53], [10.389, 5.257, 6.201], [10.314, 5.956, 15.585], [3.793, 6.082, 8.338], [9.768, 4.63, 16.449], [9.709, 3.713, 9.816], [6.818, 1.482, 11.823], [3.939, 5.173, 5.225], [8.042, 10.459, 7.716], [7.034, 8.044, 7.592], [0.086, 0.824, 7.652], [4.993, 6.322, 7.295], [9.786, 8.22, 6.087], [7.77, 4.099, 6.709], [8.212, 8.792, 9.873], [9.235, 4.966, 8.928], [4.872, 0.719, 9.438], [6.305, 4.276, 6.05], [5.329, 0.082, 6.331], [9.348, 2.993, 12.707], [7.97, 1.132, 6.604], [10.423, 5.112, 7.836], [2.521, 8.354, 11.364], [6.921, 6.069, 17.847], [9.692, 3.477, 19.009], [5.802, 6.87, 22.551], [1.748, 3.999, 18.258], [4.663, 3.817, 18.858], [1.518, 0.704, 15.008], [7.763, 8.567, 17.364], [0.574, 6.658, 16.843], [8.565, 1.618, 20.788], [1.845, 8.615, 22.177], [4.431, 10.366, 21.078], [2.323, 2.94, 15.594], [9.679, 3.368, 21.078], [0.202, 5.22, 18.416], [5.843, 5.113, 20.595], [9.752, 6.921, 19.028], [6.381, 7.258, 14.213], [7.239, 3.136, 17.52], [8.244, 6.864, 22.603], [2.992, 10.366, 22.602], [3.316, 5.117, 20.789], [6.714, 0.216, 12.964], [0.552, 6.868, 22.549], [1.0, 5.618, 14.526], [5.802, 3.366, 22.552], [0.595, 8.614, 20.592], [2.993, 3.366, 22.605], [1.844, 5.116, 22.177], [8.244, 10.365, 22.601], [7.097, 8.615, 22.178], [5.389, 7.844, 16.616], [1.845, 1.614, 22.177], [2.475, 8.977, 17.496], [0.593, 5.117, 20.591], [9.972, 10.336, 18.799], [0.84, 8.231, 18.251], [4.628, 6.787, 19.044], [3.316, 1.617, 20.788], [8.567, 8.615, 20.788], [8.564, 5.117, 20.787], [7.178, 6.878, 15.981], [8.187, 10.202, 14.982], [3.532, 5.545, 16.477], [4.326, 4.352, 13.954], [8.244, 3.368, 22.605], [5.843, 1.608, 20.595], [3.284, 5.293, 18.386], [0.592, 1.607, 20.593], [6.548, 4.394, 18.728], [0.043, 9.126, 16.368], [7.096, 1.614, 22.179], [6.056, 8.164, 18.51], [4.105, 9.443, 16.538], [2.743, 4.713, 14.975], [0.136, 1.787, 18.449], [8.262, 3.228, 15.793], [4.43, 3.367, 21.081], [8.988, 10.071, 16.867], [2.993, 6.866, 22.602], [5.844, 8.614, 20.595], [3.315, 8.786, 14.645], [9.681, 10.367, 21.076], [7.096, 5.116, 22.179], [3.316, 8.616, 20.788], [0.552, 3.368, 22.547], [4.431, 6.868, 21.078], [5.803, 10.367, 22.551], [0.552, 10.366, 22.549], [9.352, 1.599, 16.928], [7.542, 5.881, 13.114], [6.867, 1.816, 15.018], [9.681, 6.867, 21.076], [5.064, 8.044, 11.414], [1.236, 9.879, 9.635], [5.045, 9.805, 18.338], [9.381, 2.608, 14.262], [1.715, 1.373, 17.412], [1.852, 6.607, 18.894], [3.75, 0.939, 16.133], [5.711, 10.054, 15.029], [5.064, 8.635, 13.388], [2.339, 1.47, 16.011], [6.89, 0.39, 14.547], [1.253, 9.263, 14.408]]}, "run_times": ["melt and quench of 2 cells with the learned potential PET-MAD, 64 runs (156 atoms): 1,892 to 5,159 s each on 4 vCPUs (AMD EPYC, Intel Xeon).", "r²SCAN relaxation in VASP, 128 runs (156 atoms): 728 to 9,802 s each on 16 vCPUs (AMD EPYC, Intel Xeon).", "HSE06 single point in VASP, 4 runs (156 atoms): 1,035 to 1,265 s each on 16 vCPUs (AMD EPYC, Intel Xeon)."]}